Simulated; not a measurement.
{"formula": "C4H11GaN2S2", "space_group": "P2_1/c", "property": "lattice thermal conductivity", "of": {"temperature_K": 600}, "method": {"name": "the phonons' Boltzmann equation with three-phonon, four-phonon and isotope scattering, and wave-like tunnelling between branches, on forces from r²SCAN+rVV10", "program": "The DFT code, phono3py 4.13 and FourPhonon 1.3, with our own scripts for the force constants", "known_error": "In our tests near 300 K, some in PBEsol, crystals that were too anharmonic for this method or had imaginary modes came out at 0.3 to 4 times the measured value."}, "notes": ["An element's sites are numbered in the order in which the structure lists them.", "Wavevectors q are in the reciprocal axes of the conventional cell.", "The remaining notes are on the crystal's structure and ground state.", "The gap in r²SCAN+rVV10 is typically 20 to 30% too narrow, by our tests."], "caution": "Some of these results are doubtful; see the notes after them.", "values": {"conductivity_W_per_m_K": null}, "structure": {"cell": {"a": 6.015, "b": 15.563, "c": 8.581, "beta": 104.85}, "sites": [["N", "4e", 0.2039, 0.1469, 0.394], ["N", "4e", 0.2161, 0.2051, 0.712], ["H", "4e", 0.0695, 0.6021, 0.0122], ["H", "4e", 0.0761, 0.2082, 0.0262], ["H", "4e", 0.1276, 0.7406, 0.8883], ["H", "4e", 0.1463, 0.6813, 0.1628], ["H", "4e", 0.1737, 0.0994, 0.3084], ["H", "4e", 0.1591, 0.1538, 0.7686], ["H", "4e", 0.2449, 0.2415, 0.2937], ["H", "4e", 0.3256, 0.0538, 0.5782], ["H", "4e", 0.4477, 0.6571, 0.7261], ["H", "4e", 0.4625, 0.6013, 0.0042], ["H", "4e", 0.495, 0.2403, 0.6249], ["Ga", "4e", 0.2511, 0.5029, 0.4977], ["C", "4e", -0.0105, 0.1615, 0.4418], ["C", "4e", 0.027, 0.2305, 0.57], ["C", "4e", 0.3805, 0.1145, 0.5331], ["C", "4e", 0.4307, 0.1811, 0.6658], ["S", "4e", 0.0693, 0.543, 0.6915], ["S", "4e", 0.4766, 0.6009, 0.4154]], "relaxed_in": "r²SCAN+rVV10", "starting_structure": "a measured one from the Crystallography Open Database"}, "ground_state": {"method": "r²SCAN+rVV10", "program": "dft", "energy_above_hull_meV_per_atom": 96, "magnetic_order": "none"}, "notes_on_the_results": {"notes": ["The conductivity isn't settled, since the calculation gives its phonons a mean width of 24.4% of their frequencies, counting none as over 100%, which is too wide for the method, whose limit is 8%. That width may be the method's error, since the crystal has stiff bonds, with phonons up to 3333 cm⁻¹, and where such bonds swing, as in a molecular ion, this method can overstate four-phonon scattering. Without four-phonon scattering, whose calculated rates are unsure once they are so high, the mean width would be 3.9%. The fitted force constants give no imaginary phonon.", "Much of the heat would pass by tunnelling between modes, which this method overestimates in a crystal of weakly bound layers, chains or molecules. The solution itself came to 3.12 W/(m K), as a mean over directions. That and the figures below may be far off, and count as no values. In our tests, crystals that were too anharmonic mostly came out at 0.4 to 0.9 times their measured conductivities, but CuI at 4 times. The force constants were fitted to the forces in 70 randomly displaced supercells, with Born charges found by perturbation theory with r²SCAN.", "By direction, the solution came to 3.34 W/(m K) along a, 3.41 along b and 2.79 along c, and its principal values are 2.55, 3.41 and 3.41. The lowest lies 17° from the normal to a and b. The lowest isn't settled, since much of it is tunnelling between modes, which this method overestimates across weakly bound layers or chains. The middle principal value, 3.41, may be too high, since 94% of it is tunnelling between modes, which this method overestimates across weakly bound chains or molecules.", "The heat capacity is 2.48 MJ/(m³ K). In displacements as large as classical thermal motion's, the cubic forces are 17% of the harmonic ones. The strongest bonds set that figure, which says little of a loosely held atom. Over all the modes, most of which carry little heat, the phonons' widths are on average 24.4% of their frequencies, and would be 3.9% without four-phonon scattering. Four-phonon collisions make 55% of the scattering of those that carry the heat.", "Half of the heat is carried by phonons below 69 cm⁻¹, and nine tenths below 338, in a spectrum that reaches 3333 and whose widest gap runs from 1659 to 2532. Half is carried by free paths of over 0.80 nm, in modes that hold 1.7% of the heat capacity. Half is carried by phonons that are faster than 1.8 km/s, and half by those that live longer than 0.44 ps. These medians follow whichever modes still carry the heat, so more scattering can raise them.", "By frequency, in steps of 50 cm⁻¹ from zero, the shares of the heat are 37, 20, 10, 9, 6, 0, 9, 3, 0 and 3%, with 4% above 500. By branch, counted from the lowest at each wavevector, the first 6 carry 9, 19, 6, 2, 1 and 0%, and the other 234 together 62%.", "These are the 8 modes with the largest shares of the heat on this mesh of 45 wavevectors, each with its number of equivalent wavevectors, its frequency, speed and lifetime, and their joint share: branch 2 at q = (1/5, 1/3, 0), ×4, 32 cm⁻¹, 2.2 km/s, 1.8 ps, 5.8%; branch 2 at q = (1/5, 0, 0), ×2, 24 cm⁻¹, 2.1 km/s, 2.6 ps, 4.6%; branch 2 at q = (0, 1/3, 0), ×2, 16 cm⁻¹, 2.1 km/s, 4.1 ps, 4.0%; branch 1 at q = (1/5, 0, 0), ×2, 24 cm⁻¹, 2.0 km/s, 1.8 ps, 2.9%; branch 11 at q = (1/5, 1/3, 1/3), ×4, 69 cm⁻¹, 3.3 km/s, 0.45 ps, 2.7%; branch 1 at q = (0, 1/3, 0), ×2, 14 cm⁻¹, 1.9 km/s, 2.7 ps, 2.0%; branch 58 at q = (1/5, 1/3, 0), ×4, 330 cm⁻¹, 3.0 km/s, 0.51 ps, 2.0%; branch 3 at q = (1/5, 0, −1/3), ×2, 35 cm⁻¹, 1.7 km/s, 1.2 ps, 1.5%. The modes nearest Γ also stand for the longer waves that the mesh misses, so their shares, and those of the lowest frequencies, depend on the mesh. The four-phonon rates are sampled at random, so the lifetime and share of a mode that is scattered mostly that way can be far off.", "It would be 10% higher without four-phonon scattering, the same with one isotope of each element, and the same by relaxation times, which treat every collision as resisting the flow. Tunnelling between modes gives 96% of it, or 3.0 W/(m K), which is left out of the shares of the heat above. In grains of 100 nm, whose walls scatter every phonon, it is 3.12 W/(m K), or 100% as much. That includes 3.0 W/(m K) of tunnelling, which was calculated again with the walls' scattering added to the modes' widths. Of the heat in those grains, tunnelling aside, half is carried below 69 cm⁻¹ and nine tenths below 339, and the lowest three branches carry 34%. Tunnelling isn't calculated again for the mean values without four-phonon scattering and with one isotope of each element, but is held at 3.0 W/(m K).", "By the fitted force constants, the lowest optical mode at Γ is 31 cm⁻¹, moving the atoms mostly along a, with 44% of its kinetic energy on Ga, 38% on S (19% on S2 and 19% on S1) and 11% on C; and the lowest mode of the waves that double the cell, at q = (0, 1/2, 0), is 20 cm⁻¹, moving the atoms mostly along a, with 34% of its kinetic energy on Ga, 31% on S (16% on S2 and 15% on S1), 19% on C and 11% on N. Under 40 cm⁻¹ the fit can be off by tens of cm⁻¹, and can hide a weak instability. A mode can be low because its atoms are heavy, so these shares needn't show which atom is held most loosely.", "At 600 K its phonons are strongly damped. Heat then also shifts their frequencies, which is left out, and can change the value by a third or more. The widths and the four-phonon share may be too high, and the conductivity too low, since the crystal has stiff bonds, with phonons up to 3333 cm⁻¹, and where such bonds swing, as in a molecular ion, this method can overstate four-phonon scattering. Hydrogen's zero-point motion is large, and its effect on the force constants is left out. In our test, r²SCAN gave LiH 1.5 times its measured conductivity, and NaH 3 times a pressed pellet's.", "In its harmonic spectrum, by frozen waves, a mode at Γ or on the zone's boundary is too soft, beside the calculation's noise, to be sure of its frequency or that it's real."]}, "run_times": {"this_property": ["Drawing of randomly displaced supercells: 20 s on 4 vCPUs (AMD EPYC).", "r²SCAN+rVV10 single point, 74 runs: from 10 s (320 atoms, 1 k-point) to 75 s (400 atoms, 2 k-points) on 16 vCPUs, summing to 36 min.", "r²SCAN DFPT permittivity and Born charges with their ground state (80 atoms, 12 k-points, further k-points of its own for the field's response): 82 s on 16 vCPUs (Intel Xeon).", "phono3py and FourPhonon, phonon Boltzmann transport with three-phonon scattering and randomly sampled four-phonon processes, after a fit of force constants to given forces (80 atoms, 45 three-phonon q-points): 80 min on 16 vCPUs (AMD EPYC).", "Together these used 32 vCPU-hours."]}}